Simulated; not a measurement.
{"formula": "CaSc4Pd5", "space_group": "P4/mmm", "property": "electric field gradients and quadrupole couplings", "method": {"name": "r²SCAN", "program": "our DFT code", "known_error": "In our tests on 74 crystals, 83 quadrupole couplings of various elements lay typically 10% from the measured ones, and within 25% four times in five, though small ones can be far off."}, "notes": ["The gradients are for atoms at rest. Vzz is the tensor's principal value of largest size. A coupling is the size of eQVzz/h, for the isotope's tabulated quadrupole moment Q (Stone, IAEA, INDC(NDS)-0833, 2021). A site's number counts its element's sites in the structure's order."], "caution": "Some of these results are doubtful; see the notes after them.", "structure": {"cell": {"a": 3.326, "c": 16.846}, "sites": [["Ca", "1a", 0, 0, 0], ["Sc", "2g", 0, 0, 0.2096], ["Sc", "2g", 0, 0, 0.4036], ["Pd", "1d", 0.5, 0.5, 0.5], ["Pd", "2h", 0.5, 0.5, 0.1242], ["Pd", "2h", 0.5, 0.5, 0.3108]], "relaxed_in": "r²SCAN", "starting_structure": "a calculated one from the Alexandria database"}, "values": {"sites": {"Ca": {"Vzz_1e21_V_per_m2": -2.59, "asymmetry": 0.0, "isotope": "43Ca", "quadrupole_coupling_size_MHz": 2.55, "highest_NQR_line_MHz": 0.547}, "Sc1": {"Vzz_1e21_V_per_m2": 0.55, "asymmetry": 0.0, "Vzz_axis": "along c", "isotope": "45Sc", "quadrupole_coupling_size_MHz": 2.9, "highest_NQR_line_MHz": 0.622}, "Sc2": {"Vzz_1e21_V_per_m2": 0.81, "asymmetry": 0.0, "Vzz_axis": "along c", "isotope": "45Sc", "quadrupole_coupling_size_MHz": 4.29, "highest_NQR_line_MHz": 0.918}, "Pd1": {"Vzz_1e21_V_per_m2": -1.2, "asymmetry": 0.0, "isotope": "105Pd", "quadrupole_coupling_size_MHz": 19.1, "highest_NQR_line_MHz": 5.73}, "Pd2": {"Vzz_1e21_V_per_m2": -1.93, "asymmetry": 0.0, "isotope": "105Pd", "quadrupole_coupling_size_MHz": 30.8, "highest_NQR_line_MHz": 9.23}, "Pd3": {"Vzz_1e21_V_per_m2": -1.44, "asymmetry": 0.0, "isotope": "105Pd", "quadrupole_coupling_size_MHz": 23.0, "highest_NQR_line_MHz": 6.9}}}, "ground_state": {"method": "r²SCAN", "program": "our DFT code", "energy_above_hull_meV_per_atom": 0, "magnetic_order": "none"}, "notes_on_the_results": {"notes": ["The gradient at Pd1, Pd2 and Pd3 is what is left of large parts that cancel. In our repeats of gradients over 0.3 × 10²¹ V/m² that passed our other checks, our DFT code's and VASP's sizes differed by over a quarter at 3 of 36 sites of Pd and 12 of 55 of Pt.", "At Ca, Pd1, Pd2 and Pd3, a coarser mesh of k-points may change the gradient by up to a quarter, or by 0.04 × 10²¹ V/m² where it is small."]}, "run_times": {"this_property": ["Our DFT code, r²SCAN single point with electric field gradients (10 atoms, 2,166 k-points): 17 s on 16 vCPUs (AMD EPYC).", "Our DFT code, r²SCAN single point with electric field gradients (10 atoms, 1,024 k-points): 41 s on 4 vCPUs (AMD EPYC).", "Together these used 7.3 vCPU-minutes."]}}